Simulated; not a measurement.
{"series": "Dopants on 8.33% of the Ga sites of β-Ga₂O₃ (3.2×10²¹ cm⁻³)", "what_changes": "the dopant", "about": "These values are gathered from the members' own records, and the series may have further members that aren't given here. A pair of members is compared in the methods that have both. The methods disagree on it if two put it in opposite orders, each by more than any stated margin, and it's otherwise too close to tell if one is within that margin. Signs are counted likewise. A percentage is null where the mean size is within the margin. Agreement between methods doesn't show that they're right.", "quantities": [{"quantity": "free electrons for each dopant, with holes negative", "methods_and_checks": ["Plane-wave PAW calculations in VASP 6.6.1 (our patched build) of ordered supercells with the undoped lattice, on r²SCAN's structures (with rVV10 in a layered host), with no spin–orbit coupling. Our own script unfolds their bands onto the host's."], "agreement": {"margin": 0.15, "all methods": {"on_each_pair's_order": {"agree": 131, "disagree": 0, "too_close_to_tell": 220}}, "r²SCAN against HSE06": {"on_each_pair's_order": {"agree": 131, "disagree": 0, "too_close_to_tell": 220}, "mean_difference": 0.02, "mean_absolute_difference_as_percent_of_the_mean_size": 9.6}, "TASK against HSE06": {"on_each_pair's_order": {"agree": 131, "disagree": 0, "too_close_to_tell": 220}, "mean_difference": -0.0119, "mean_absolute_difference_as_percent_of_the_mean_size": 9.6}, "LAK against HSE06": {"on_each_pair's_order": {"agree": 131, "disagree": 0, "too_close_to_tell": 220}, "mean_difference": 0.00926, "mean_absolute_difference_as_percent_of_the_mean_size": 5.1}}}, {"quantity": "the gap between the cell's own filled and empty bands, at the undoped lattice, in eV", "methods_and_checks": ["Plane-wave PAW calculations in VASP 6.6.1 (our patched build) of ordered supercells with the undoped lattice, on r²SCAN's structures (with rVV10 in a layered host), with no spin–orbit coupling. Our own script unfolds their bands onto the host's. It's over the k-points that were run, and counts the dopant's own bands. It's negative where they overlap, and isn't given where the carriers are clearly free or a band is partly filled. "], "agreement": {"margin": 0.01, "all methods": {"on_each_pair's_order": {"agree": 173, "disagree": 14, "too_close_to_tell": 3}}, "TASK against HSE06": {"on_each_pair's_order": {"agree": 177, "disagree": 10, "too_close_to_tell": 3}, "mean_difference": -0.41, "mean_absolute_difference_as_percent_of_the_mean_size": 14.2}, "LAK against HSE06": {"on_each_pair's_order": {"agree": 159, "disagree": 8, "too_close_to_tell": 4}, "mean_difference": -0.931, "mean_absolute_difference_as_percent_of_the_mean_size": 30.8}, "r²SCAN against HSE06": {"on_each_pair's_order": {"agree": 125, "disagree": 6, "too_close_to_tell": 5}, "mean_difference": -1.19, "mean_absolute_difference_as_percent_of_the_mean_size": 36.6}}}, {"quantity": "the change in the gap between the host's band edges, at the undoped lattice, in eV", "methods_and_checks": ["Plane-wave PAW calculations in VASP 6.6.1 (our patched build) of ordered supercells with the undoped lattice, on r²SCAN's structures (with rVV10 in a layered host), with no spin–orbit coupling. Our own script unfolds their bands onto the host's. None of these functionals has the carriers' dynamical screening, which narrows a real doped crystal's gap, and only the hybrid has part of their exchange. The gap's narrowing by carriers missed our check: for Si in β-Ga₂O₃ and Zn in GaAs, HSE06 gave only about 12% of that inferred from measurements, and the meta-GGAs about 5%. For 11 isovalent dopants in tetrahedral hosts and In₂O₃, HSE06's change of gap, with the lattice free, always had the measured sign, and a median error of 0.02 eV, or 18% (15 to 34% in the meta-GGAs). It missed our check on the differences between one host's dopants. The array's shape matters. For 147 dopants in two shapes of cell, scaled to one concentration, r²SCAN's change of gap differed by a median of 0.012 eV (28% of it), and for one in ten by over 0.04 eV, or more than its own size. The edges are the host's own, at a point 0.70 Å⁻¹ from Γ and at Γ, and each is the mean of any states that the dopant splits, at one k-point of the cell. Its own states, a split-off one or another valley may lie further into the gap."], "agreement": {"margin": 0.01, "all methods": {"on_each_pair's_order": {"agree": 182, "disagree": 28, "too_close_to_tell": 21}}, "HSE06 against r²SCAN": {"on_each_pair's_order": {"agree": 186, "disagree": 20, "too_close_to_tell": 25}, "mean_difference": -0.0619, "mean_absolute_difference_as_percent_of_the_mean_size": 31.8}, "TASK against r²SCAN": {"on_each_pair's_order": {"agree": 183, "disagree": 9, "too_close_to_tell": 18}, "mean_difference": -0.0291, "mean_absolute_difference_as_percent_of_the_mean_size": 18.1}, "LAK against r²SCAN": {"on_each_pair's_order": {"agree": 172, "disagree": 6, "too_close_to_tell": 12}, "mean_difference": 0.00485, "mean_absolute_difference_as_percent_of_the_mean_size": 6.4}}}, {"quantity": "the change in the gap once the lattice is free, in eV", "methods_and_checks": ["Plane-wave PAW calculations in VASP 6.6.1 (our patched build) of ordered supercells with the undoped lattice, on r²SCAN's structures (with rVV10 in a layered host), with no spin–orbit coupling. Our own script unfolds their bands onto the host's. None of these functionals has the carriers' dynamical screening, which narrows a real doped crystal's gap, and only the hybrid has part of their exchange. The gap's narrowing by carriers missed our check: for Si in β-Ga₂O₃ and Zn in GaAs, HSE06 gave only about 12% of that inferred from measurements, and the meta-GGAs about 5%. For 11 isovalent dopants in tetrahedral hosts and In₂O₃, HSE06's change of gap, with the lattice free, always had the measured sign, and a median error of 0.02 eV, or 18% (15 to 34% in the meta-GGAs). It missed our check on the differences between one host's dopants. The array's shape matters. For 147 dopants in two shapes of cell, scaled to one concentration, r²SCAN's change of gap differed by a median of 0.012 eV (28% of it), and for one in ten by over 0.04 eV, or more than its own size. The edges are the host's own, at a point 0.70 Å⁻¹ from Γ and at Γ, and each is the mean of any states that the dopant splits, at one k-point of the cell. Its own states, a split-off one or another valley may lie further into the gap. To that is added the undoped host's change of gap, in r²SCAN, under the strain that would free the doped cell."], "agreement": {"margin": 0.01, "all methods": {"on_each_pair's_order": {"agree": 205, "disagree": 12, "too_close_to_tell": 14}}, "HSE06 against r²SCAN": {"on_each_pair's_order": {"agree": 213, "disagree": 8, "too_close_to_tell": 10}, "mean_difference": -0.0618, "mean_absolute_difference_as_percent_of_the_mean_size": 42.6}, "TASK against r²SCAN": {"on_each_pair's_order": {"agree": 197, "disagree": 3, "too_close_to_tell": 10}, "mean_difference": -0.0291, "mean_absolute_difference_as_percent_of_the_mean_size": 23.6}, "LAK against r²SCAN": {"on_each_pair's_order": {"agree": 178, "disagree": 3, "too_close_to_tell": 9}, "mean_difference": 0.00475, "mean_absolute_difference_as_percent_of_the_mean_size": 8.3}}}, {"quantity": "the lattice's mean linear strain over the dopants' density, in Å³", "methods_and_checks": [{"for": ["B", "Al", "Si", "P", "Sc", "V", "Cr", "Mn", "Ge", "As", "Y", "Zr", "Mo", "In", "Sn", "Sb", "La", "Lu", "Hf", "Tl", "Pb", "Bi"], "about": "r²SCAN in VASP 6.6.1 (our patched build): the stress of an ordered supercell, relaxed at the undoped lattice, over the host's stiffness. Against measured lattices, for 17 dopants in Si, Ge, diamond, GaAs, GaSb and two oxides, the median error in the strain over the dopants' density was 0.25 Å³, or 9%, with every sign right, which passed our check. In those oxides, Nb's in SrTiO₃ was 1% too large, and Sn's in In₂O₃ 37% too small. It has no layered host."}, {"for": ["Ti", "Nb", "Ce", "Ta", "W", "Re"], "about": "r²SCAN in VASP 6.6.1 (our patched build): the stress of an ordered supercell, relaxed at the undoped lattice, over the host's stiffness. Against measured lattices, for 17 dopants in Si, Ge, diamond, GaAs, GaSb and two oxides, the median error in the strain over the dopants' density was 0.25 Å³, or 9%, with every sign right, which passed our check. In those oxides, Nb's in SrTiO₃ was 1% too large, and Sn's in In₂O₃ 37% too small. It has no layered host. "}]}, {"quantity": "the scattering potential for electrons, in eV Å³", "methods_and_checks": ["Plane-wave PAW calculations in VASP 6.6.1 (our patched build) of ordered supercells with the undoped lattice, on r²SCAN's structures (with rVV10 in a layered host), with no spin–orbit coupling. Our own script unfolds their bands onto the host's. The array folds host states near the conduction edge onto each other, and the dopant's self-consistent potential mixes them. The scattering potential is the root-mean-square matrix element between those that first become nearly level, about 1.74 eV from the edge and 0.87 Å⁻¹ apart, times the cell's volume. Where a second band is nearly level at the same wavevector, the mean includes the element with it too, which may be zero by symmetry. In the Born approximation the rate of scattering between them goes as its square. It isn't a mobility, and says nothing of scattering between other states. It's left out where the dopant mixes them strongly with further levels. It hasn't been checked against measurements."], "agreement": {"margin": 10.0, "all methods": {"on_each_pair's_order": {"agree": 83, "disagree": 0, "too_close_to_tell": 69}}, "r²SCAN against HSE06": {"on_each_pair's_order": {"agree": 77, "disagree": 0, "too_close_to_tell": 59}, "mean_difference": -3.06, "mean_absolute_difference_as_percent_of_the_mean_size": 9.8}, "TASK against HSE06": {"on_each_pair's_order": {"agree": 63, "disagree": 0, "too_close_to_tell": 57}, "mean_difference": 3.69, "mean_absolute_difference_as_percent_of_the_mean_size": 11.0}, "LAK against HSE06": {"on_each_pair's_order": {"agree": 78, "disagree": 0, "too_close_to_tell": 58}, "mean_difference": -2.94, "mean_absolute_difference_as_percent_of_the_mean_size": 11.6}}}, {"quantity": "the Fermi level's depth into the conduction band, in eV", "methods_and_checks": ["Plane-wave PAW calculations in VASP 6.6.1 (our patched build) of ordered supercells with the undoped lattice, on r²SCAN's structures (with rVV10 in a layered host), with no spin–orbit coupling. Our own script unfolds their bands onto the host's. The rise of the absorption edge, or of the Fermi level over the valence edge, missed our check: for 10 donors in oxides and GaN, HSE06's was always above the measured one, by a median of 0.24 eV, or 82%, and the meta-GGAs' by 0.23 to 0.29 eV. It had the right order in 39 of the 41 pairs of one lab's samples that differ by over 0.05 eV. Between two shapes of cell, for 120 donors and acceptors in r²SCAN, the dopant's effect on the Fermi level differed by a median of 0.006 eV (2% of its depth), and for one in ten by over 0.04 eV (9%). Its effect on the mass differed by under 4% of the mass for nine in ten."], "agreement": {"margin": 0.03, "all methods": {"on_each_pair's_order": {"agree": 31, "disagree": 2, "too_close_to_tell": 3}}, "LAK against r²SCAN": {"on_each_pair's_order": {"agree": 32, "disagree": 1, "too_close_to_tell": 3}, "mean_difference": -0.0789, "mean_absolute_difference_as_percent_of_the_mean_size": 5.6}, "TASK against r²SCAN": {"on_each_pair's_order": {"agree": 24, "disagree": 1, "too_close_to_tell": 3}, "mean_difference": -0.184, "mean_absolute_difference_as_percent_of_the_mean_size": 12.4}, "HSE06 against r²SCAN": {"on_each_pair's_order": {"agree": 12, "disagree": 0, "too_close_to_tell": 3}, "mean_difference": 0.0958, "mean_absolute_difference_as_percent_of_the_mean_size": 6.9}}}, {"quantity": "the electrons' optical mass, in free electron masses", "methods_and_checks": ["Plane-wave PAW calculations in VASP 6.6.1 (our patched build) of ordered supercells with the undoped lattice, on r²SCAN's structures (with rVV10 in a layered host), with no spin–orbit coupling. Our own script unfolds their bands onto the host's. The masses missed our check against measured plasma energies: for 10 pairs of host and dopant, HSE06's median error was 32%, and the meta-GGAs' 19 to 34%. In HSE06, Mo in In₂O₃ got no mass, and counts as a miss. P in Ge was within 1%, Sn in In₂O₃ about 10% too light, C in GaAs 45% too heavy, and Nb in SrTiO₃ 65% too light. Two labs' masses for Al in ZnO themselves differ by a factor of 1.8. Between two shapes of cell, for 120 donors and acceptors in r²SCAN, the dopant's effect on the Fermi level differed by a median of 0.006 eV (2% of its depth), and for one in ten by over 0.04 eV (9%). Its effect on the mass differed by under 4% of the mass for nine in ten."], "agreement": {"margin": 0.05, "all methods": {"on_each_pair's_order": {"agree": 8, "disagree": 0, "too_close_to_tell": 7}}, "LAK against HSE06": {"on_each_pair's_order": {"agree": 8, "disagree": 0, "too_close_to_tell": 7}, "mean_difference": 0.0698, "mean_absolute_difference_as_percent_of_the_mean_size": 12.6}, "r²SCAN against HSE06": {"on_each_pair's_order": {"agree": 5, "disagree": 0, "too_close_to_tell": 5}, "mean_difference": 0.0664, "mean_absolute_difference_as_percent_of_the_mean_size": 11.8}, "TASK against HSE06": {"on_each_pair's_order": {"agree": 3, "disagree": 0, "too_close_to_tell": 7}, "mean_difference": 0.046, "mean_absolute_difference_as_percent_of_the_mean_size": 9.2}}}, {"quantity": "the electrons' optical mass over that of the undoped host's rigid bands with as many, less one, in %", "methods_and_checks": ["Plane-wave PAW calculations in VASP 6.6.1 (our patched build) of ordered supercells with the undoped lattice, on r²SCAN's structures (with rVV10 in a layered host), with no spin–orbit coupling. Our own script unfolds their bands onto the host's. Between two shapes of cell, for 120 donors and acceptors in r²SCAN, the dopant's effect on the Fermi level differed by a median of 0.006 eV (2% of its depth), and for one in ten by over 0.04 eV (9%). Its effect on the mass differed by under 4% of the mass for nine in ten."], "agreement": {"margin": 8.0, "all methods": {"on_each_pair's_order": {"agree": 7, "disagree": 0, "too_close_to_tell": 8}}, "LAK against HSE06": {"on_each_pair's_order": {"agree": 7, "disagree": 0, "too_close_to_tell": 8}, "mean_difference": 8.33, "mean_absolute_difference_as_percent_of_the_mean_size": null}, "r²SCAN against HSE06": {"on_each_pair's_order": {"agree": 5, "disagree": 0, "too_close_to_tell": 5}, "mean_difference": 6.4, "mean_absolute_difference_as_percent_of_the_mean_size": null}, "TASK against HSE06": {"on_each_pair's_order": {"agree": 2, "disagree": 0, "too_close_to_tell": 8}, "mean_difference": 4.8, "mean_absolute_difference_as_percent_of_the_mean_size": null}}}, {"quantity": "the rise of the vertical absorption edge with electrons, at the undoped lattice, in eV", "methods_and_checks": ["Plane-wave PAW calculations in VASP 6.6.1 (our patched build) of ordered supercells with the undoped lattice, on r²SCAN's structures (with rVV10 in a layered host), with no spin–orbit coupling. Our own script unfolds their bands onto the host's. None of these functionals has the carriers' dynamical screening, which narrows a real doped crystal's gap, and only the hybrid has part of their exchange. The rise of the absorption edge, or of the Fermi level over the valence edge, missed our check: for 10 donors in oxides and GaN, HSE06's was always above the measured one, by a median of 0.24 eV, or 82%, and the meta-GGAs' by 0.23 to 0.29 eV. It had the right order in 39 of the 41 pairs of one lab's samples that differ by over 0.05 eV."], "agreement": {"margin": 0.03, "all methods": {"on_each_pair's_order": {"agree": 25, "disagree": 1, "too_close_to_tell": 2}}, "LAK against r²SCAN": {"on_each_pair's_order": {"agree": 27, "disagree": 0, "too_close_to_tell": 1}, "mean_difference": -0.0514, "mean_absolute_difference_as_percent_of_the_mean_size": 3.4}, "TASK against r²SCAN": {"on_each_pair's_order": {"agree": 18, "disagree": 1, "too_close_to_tell": 2}, "mean_difference": -0.248, "mean_absolute_difference_as_percent_of_the_mean_size": 14.7}, "HSE06 against r²SCAN": {"on_each_pair's_order": {"agree": 15, "disagree": 0}, "mean_difference": -0.122, "mean_absolute_difference_as_percent_of_the_mean_size": 6.8}}}]}